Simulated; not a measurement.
{"formula": "Cu2AlBS4", "space_group": "I-4", "property": "point defect", "of": {"defect": "N on S's site"}, "method": {"name": "r²SCAN supercell at one k-point, searched from several starting structures in PBEsol, corrected for its size, and set against HSE06's band edges", "program": "VASP 6.6.1, with our DFT code for the band edges and the permittivity, and pydefect 0.10.1 for the correction", "known_error": "Twenty-four acceptors' levels were 0.26 eV from measured ones on average, and mostly too deep; formation energies were 0.5 eV off for Schottky and Frenkel pairs, nearly all in halides, and a like calculation of neutral oxygen vacancies was 0.8 eV off."}, "notes": ["Charges from +1 to −1 were calculated, in a supercell of 48 atoms whose images lie 9.5 Å apart. There, at one mean-value k-point, away from Γ, VASP relaxed nine defect structures with PBEsol, and then, with r²SCAN, the best at each charge that the defect held. A relaxation stops, often at its first step in the second functional, once it is predicted to gain under 4 meV more in the first or 8 meV in the second, and that gain is counted. One that runs out of steps may have up to 50 meV left. The size correction (after Kumagai and Oba) uses a static permittivity of 8.5.", "N₂ is taken as no richer than at 1000 K and 1 bar, and all else is at 0 K.", "The remaining notes are on the crystal's structure and ground state.", "r²SCAN puts Cu's and Ag's filled d levels too high, so such a compound's gap is typically 0.6 to 1.1 eV too narrow, and can close."], "caution": "Some of these results are doubtful; see the notes after them.", "structure": {"cell": {"a": 5.122, "c": 9.85}, "sites": [["Cu", "2a", 0, 0, 0], ["Cu", "2c", 0, 0.5, 0.25], ["Al", "2b", 0, 0, 0.5], ["B", "2d", 0, 0.5, 0.75], ["S", "8g", 0.2192, 0.2794, 0.6362]], "relaxed_in": "r²SCAN", "starting_structure": "a calculated one, made by putting other elements into a structure from the Materials Project or the Crystallography Open Database and relaxing it with the learned potential PET-OMat"}, "values": {"host_band_gap_eV": 3.0, "stable_charges": null, "transition_levels": [{"charges": "0/-1", "above_valence_band_eV": null, "below_conduction_band_eV": null}], "formation_energy_with_fermi_level_at_valence_band_top_eV": {"0": null, "-1": 3.83}, "formation_energy_with_fermi_level_in_mid_gap_eV": 2.33, "growth_for_these_energies": {"favours_the_defect": "most", "chemical_potentials_from_elements_at_0_K_eV": {"N": -2.05, "S": -0.36}, "in_equilibrium_with": ["the phases into which the crystal would decompose, in its place", "solid CuBS₂ from the Materials Project", "solid BN from the Materials Project", "solid Cu₃BS₄ from Alexandria"]}, "unpaired_electrons": {"0": 1, "-1": 0}}, "ground_state": {"method": "r²SCAN", "program": "our DFT code", "energy_above_hull_meV_per_atom": 12, "magnetic_order": "none"}, "notes_on_the_results": {"notes": ["Aligned by the mean electrostatic potential, HSE06's valence-band top lies 0.76 eV below r²SCAN's, and its conduction-band bottom 0.08 eV above r²SCAN's, whose gap is 2.16 eV with the supercell's settings. Unless it is said below, a deep level stays put while those edges move, so its depth changes by that edge's shift.", "It isn't clear whether one of its orbitals shifts with a band edge from r²SCAN to HSE06, which leaves its acceptor level (between 0.61 and 0.92 eV above the valence-band top) unsettled.", "At a charge of −1, it has 1 B at 1.46 Å, 1 Al at 1.84 Å and 2 Cu at 2.01 to 2.06 Å, where S had 1 B at 1.95 Å, 1 Al at 2.26 Å and 2 Cu at 2.27 to 2.32 Å. At a charge of 0, with one unpaired electron and 33% of the atoms' spin on two Cu, it has 1 B at 1.47 Å, 1 Al at 1.86 Å and 2 Cu at 1.99 to 2.04 Å, where S had 1 B at 1.95 Å, 1 Al at 2.26 Å and 2 Cu at 2.27 to 2.32 Å.", "These energies put the crystal 12 meV per atom above its competing phases of other formulas, which is within the functional's error, so it is taken as level with them, which narrows the chemical potentials' range or fixes them.", "At a charge of 0 the defect can capture an electron from the conduction-band bottom, which frees 2.09 eV. Its luminescence isn't settled, since its level (0/−1) turns on whether one of its orbitals moves with a band edge, which is in doubt, so these numbers are only for information. The atoms then move, by 0.8 amu^½ Å in mass-weighted distance, and give 0.09 eV to phonons, so the emission peaks at 1.99 eV. Of that relaxation, 0.05 eV is the correction for the cell's size, mostly for the ions' polarisation beyond it. The motion and its forces are only those within the cell. They relax too little within the cell for the phonons' energy to be told from noise, but by a classical estimate the band is 0.16 eV wide at half its height at 300 K. As it came, that energy is 60 meV, for a Huang–Rhys factor of 1.5, which is only for information. The two states' parabolas cross 10.8 eV up, which is the classical barrier to capture without light. Any error in HSE06's gap passes into these energies.", "This method gives each carrier all of its band edge's move from r²SCAN to HSE06, or none of it, though a carrier may really take a part. Carriers that several atoms near the defect share are given none, which may leave the calculated state too low at a charge of 0. Carriers in a wide orbital are given all of it, which raises the calculated state by 1.5 eV at a charge of +1, and may be too much. So the energy at a charge of +1 or 0 turns on that, and isn't settled. That leaves the list of stable charges and the level (0/−1) unsettled.", "These numbers aren't settled, and are only for information. The charges that came out stable are 0 and −1. With the Fermi level at the valence-band top, the formation energy came out at 4.05 eV at a charge of +1 and 2.91 eV at 0. Counted from the valence-band top, the runs put the level (0/−1) at 0.92 eV.", "Only the nearest neighbours are listed, so longer bonds may be left out. HSE06 often makes so wide a gap too narrow, by a few tenths of an eV or, in the widest, by over 2 eV, so levels may lie further from one edge or both than is given, and one just inside the true gap may be missed. The edges' error also passes into the formation energies of charged states, and of those with a shallow or localised carrier."]}, "run_times": {"this_property": ["Our DFT code, r²SCAN single point (8 atoms, 75 k-points): 6 s on 4 vCPUs (AMD EPYC).", "Our DFT code, HSE06 single point with band energies (8 atoms, 75 k-points, bands at 4 k-points): 32 s on 16 vCPUs (AMD EPYC).", "Our DFT code, r²SCAN single point with band energies (8 atoms, 128 k-points, bands at 4 k-points): 6 s on 4 vCPUs (AMD EPYC).", "Our DFT code, r²SCAN DFPT Γ-point phonons, permittivity and Born charges with their ground state (8 atoms, 128 k-points, further k-points of its own for the field's response): 17 s on 16 vCPUs (AMD EPYC).", "pydefect, finite-size charge corrections, 17 runs: 2 to 3 s each on 4 vCPUs (AMD EPYC), summing to 41 s.", "Its runs, timed or not, include those on the perfect crystal, and any on an element, but not those behind its hull of competing phases."]}}